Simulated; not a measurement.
{"formula": "LiTlPuCl6", "space_group": "P-31c", "property": "relaxed structure and formation energy", "method": {"name": "r²SCAN+rVV10", "program": "dft", "known_error": "On compounds of Pa to Cm in our tests, with or without rVV10, it missed over 50 measured formation enthalpies by 0.07 to 0.08 eV per atom and 147 volumes by 2.2% on average."}, "notes": ["A learned potential took the relaxation's first steps, and DFT finished it. No distortion of lower symmetry was looked for, except any that an order of spins or orbitals brings, so the crystal may be unstable against one.", "The values with spin–orbit coupling rest on a further run, with no atom moved and the spins started along c. All the others leave it out. With Pa to Cm we haven't tested the coupling's effect on the formation energy against measurement, and it can differ much between functionals and between programs.", "The hull is built from a list of measured and predicted phases of these elements, in the same method. Most of those were relaxed by a learned potential and then loosely by DFT, which in a few left the potential's cell as it was.", "In our tests the cohesive energies of Th to Cm missed by up to 1 eV per atom.", "Without spin–orbit coupling, which lowers free atoms of Tl, Pb, Bi and Po, the cohesive energy is too high.", "The density takes Pu's mass number as 244.", "The formation energy is relative to bcc Li, hcp Tl, distorted δ-Pu (not its usual form, antiferromagnetic in r²SCAN+rVV10, unlike the real metal) and Cl₂ molecules.", "Our list of phases has no other structure of this formula, so none was compared.", "A partly filled 5f shell has several states in r²SCAN, and a calculation can end in one that is up to 0.1 eV per atom above the lowest, with another gap and another ranking of the magnetic orders.", "The moments on plutonium are the spins alone, without the orbital moment, which opposes the spin and is usually as large or larger. The real moments on plutonium, and their order, may be quite different, or they may vanish.", "Plutonium has no stable isotope, so this crystal is radioactive.", "r²SCAN+rVV10 can choose the wrong magnetic order, or give one to a crystal that really has none."], "caution": "Some of these results are doubtful; see the notes after them.", "structure": {"cell": {"a": 6.716, "c": 13.455}, "sites": [["Li", "2c", "1/3", "2/3", 0.25], ["Tl", "2b", 0, 0, 0], ["Pu", "2d", "2/3", "1/3", 0.25], ["Cl", "12i", -0.0048, 0.3679, 0.6409]], "relaxed_in": "r²SCAN+rVV10", "before_relaxation": {"source": "a calculated one from the Alexandria database", "space_group": "P-31c", "cell": {"a": 6.785, "c": 14.193}, "sites": [["Li", "2c", "1/3", "2/3", 0.25], ["Tl", "2b", 0, 0, 0], ["Pu", "2d", "2/3", "1/3", 0.25], ["Cl", "12i", 0.0014, 0.3674, 0.6459]]}}, "values": {"formation_energy_eV_per_atom": -1.932, "energy_above_hull_meV_per_atom": 24, "cohesive_energy_eV_per_atom": 3.66, "band_gap_eV": 1.0, "gap_is_direct": false, "least_direct_gap_eV": 1.03, "density_g_per_cm3": 4.22, "volume_Å3_per_atom": 29.2, "magnetic_order": "ferromagnetic", "kind_of_order_is_decided_in_this_method": false, "net_moment_μB_per_formula_unit": 4.0, "formation_energy_with_spin_orbit_eV_per_atom": -1.923, "band_gap_with_spin_orbit_eV": 0.98, "dimensions_of_bonding": 3, "is_polar": false, "nearest_neighbours_Å": {"Li–Cl": 2.56, "Pu–Cl": 2.6, "Tl–Cl": 3.13}, "neighbours": {"Li": "6 Cl at 2.56 Å [LiCl₆ octahedron, angles 84 to 96°]", "Tl": "6 Cl at 3.13 Å [TlCl₆ octahedron]", "Pu": "6 Cl at 2.60 Å [PuCl₆ octahedron, angles 82 to 96°]", "Cl": "1 Li at 2.56 Å, 1 Pu at 2.60 Å and 1 Tl at 3.13 Å"}, "shortest_distances_of_other_pairs_Å": {"Li–Pu": 3.88}, "lowest_mixture_of_other_formulas": [{"formula": "Tl2PuCl6", "space_group": "P2_1/c", "share_of_atoms": 0.5, "formation_energy_eV_per_atom": -1.772, "structure_is_by_analogy": true}, {"formula": "PuCl4", "space_group": "C2/c", "share_of_atoms": 0.278, "formation_energy_eV_per_atom": -2.151, "structure_is_by_analogy": true}, {"formula": "LiCl", "space_group": "Fm-3m", "share_of_atoms": 0.222, "formation_energy_eV_per_atom": -2.126, "structure_is_from": "the Materials Project"}], "energy_above_that_mixture_meV_per_atom": 24}, "notes_on_the_results": {"notes": ["Through its 6 Cl, Li shares edges with 3 Pu, and corners with 6 Tl. Through its 6 Cl, Tl shares corners with 6 Li and 6 Pu. Through its 6 Cl, Pu shares edges with 3 Li, and corners with 6 Tl.", "The relaxed crystal is itself among the listed phases, one from Alexandria.", "The magnetic order is undecided, since the lowest states are too close to rank with confidence.", "A distortion to a lower symmetry strains the crystal by up to 1.3% and shifts atoms by up to 0.05 Å, which is averaged out in the structure that is given.", "The band gap runs from the top of the valence bands at Γ in the minority spin to the bottom of the conduction bands at M in the other. The least direct gap within one spin lies at a point near k = (0.33, 0.33, 0.36). r²SCAN puts the filled 5f levels of plutonium too high and the empty ones too low, so the real gap may be much wider than r²SCAN's, as it was by 1.5 to 2 eV in our tests of three dioxides. Here k is in the reciprocal axes of the conventional cell."]}, "run_times": {"relaxation_and_ground_state": ["The learned potential PET-OMat, first guess at the structure, which DFT may not use (18 atoms): 6 s on 4 vCPUs (AMD EPYC).", "r²SCAN+rVV10 single point, 3 runs (18 atoms, 32 k-points, spin-polarised): from 86 s to 2.7 min (both of those: light settings) on 4 vCPUs (Intel Xeon), summing to 5.9 min.", "r²SCAN+rVV10 single point, 9 runs (spin-polarised): from 42 s to 2.2 min (both of those: 36 atoms, 16 k-points, light settings) on 16 vCPUs, summing to 14 min.", "r²SCAN+rVV10 relaxation, 7 runs (spin-polarised): from 45 s (18 atoms, 48 k-points, 2 steps) to 8.3 min (36 atoms, 54 k-points, 2 steps) on 16 vCPUs (AMD EPYC), summing to 29 min.", "r²SCAN+rVV10 single point with band energies, 3 runs (18 atoms, spin-polarised): from 35 s (24 k-points, bands at 17 k-points) to 1.9 min (96 k-points, bands at 94 k-points) on 16 vCPUs (AMD EPYC), summing to 3.7 min.", "r²SCAN+rVV10+SOC single point with band energies (18 atoms, 24 k-points, bands at 17 k-points): 8.8 min on 16 vCPUs (AMD EPYC).", "Together these used 15 vCPU-hours."]}}